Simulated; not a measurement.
{"formula": "LiPbUCl6", "space_group": "P-31c", "property": "electric field gradients and quadrupole couplings", "method": {"name": "r²SCAN+U (U = 1 eV on uranium)", "program": "dft", "known_error": "In our tests on 74 crystals, none a known magnet or with a U, 83 quadrupole couplings lay typically 10% from the measured ones, but small ones can be far off, and in four salts with nearly degenerate d orbitals Fe's Mössbauer splittings were mostly 1.6 to 3 times too large."}, "notes": ["The gradients are for atoms at rest. Vzz is the tensor's principal value of largest size. A coupling is the size of eQVzz/h, for the isotope's tabulated quadrupole moment Q (Stone, IAEA, INDC(NDS)-0833, 2021).", "Spin–orbit coupling is left out, which can move the gradients at and beside Pb and U. In our tests it moved some heavy elements' by next to nothing, and Bi's in Bi₂Se₃ by over half.", "We haven't compared a gradient at Pb with measurement, so the known error doesn't cover it.", "The gradients are those of the magnetic state, whose order, uneven filling of the orbitals or slight distortion can give a site a gradient or an asymmetry that the structure's symmetry forbids. Where it makes a site's atoms differ, the largest is given. An NQR line leaves out the hyperfine field of that order, which would split it.", "The remaining notes are on the crystal's structure and ground state.", "The ground state's moments on uranium are the spins alone, without the orbital moments that spin–orbit coupling brings. The real moments on uranium, and their order, may be quite different, or they may vanish.", "In our tests on UO₂, CeO₂ and CeF₃, the gap in r²SCAN+U was about 1 to 3 eV too narrow (against the measured gaps in Chen and Kaltsoyannis, J. Phys. Chem. C 126, 11426, 2022; Lukens et al., Chemical Science, 2023; and Itoh et al., Journal of Luminescence, 2009).", "With spin–orbit coupling a gap in r²SCAN+U is usually too narrow, so it needn't be nearer the real one than the gap without.", "r²SCAN+U can choose the wrong magnetic order, or give one to a crystal that really has none."], "caution": "Some of these results are doubtful; see the notes after them.", "structure": {"cell": {"a": 6.848, "c": 12.58}, "sites": [["Li", "2c", "1/3", "2/3", 0.25], ["Pb", "2b", 0, 0, 0], ["U", "2d", "2/3", "1/3", 0.25], ["Cl", "12i", 0.0194, 0.3605, 0.1306]], "relaxed_in": "r²SCAN+U (U = 1 eV on uranium)", "starting_structure": "a calculated one from the Alexandria database"}, "values": {"sites": {"Li": {"Vzz_1e21_V_per_m2": -0.018, "asymmetry": 0.0, "isotope": "7Li", "quadrupole_coupling_size_MHz": 0.018, "highest_NQR_line_MHz": 0.009}, "Pb": {"Vzz_1e21_V_per_m2": -0.19, "asymmetry": 0.0}, "U": {"Vzz_1e21_V_per_m2": null}, "Cl": {"Vzz_1e21_V_per_m2": 5.81, "asymmetry": 0.81, "Vzz_axis": "towards a neighbouring Pb", "isotope": "35Cl", "quadrupole_coupling_size_MHz": 11.5, "highest_NQR_line_MHz": 6.33}}}, "ground_state": {"method": "r²SCAN+U", "program": "dft", "energy_above_hull_meV_per_atom": 53, "magnetic_order": "ferromagnetic", "kind_of_order_is_decided_in_this_method": false}, "notes_on_the_results": {"notes": ["In 10²¹ V/m², Vzz comes out as +8.85 (asymmetry 0.00) at U. That isn't given as a value, since the f shell may be partly filled, and this calculation can't be relied on for which of its orbitals are filled.", "By Löwdin's projections, Cl's p orbital along the axis of Vzz holds 1.75 electrons, and the two across it 1.87 each on average. These counts move charge from anions to cations, so they compare only between sites with like neighbours, and to about 0.03 electron. In our tests an imbalance of under 0.2 electron followed the gradient poorly.", "Where the asymmetry is near 1, Vzz's sign and axis say little.", "The remaining notes are on the crystal's structure and ground state.", "The magnetic order is undecided, since the lowest states are too close to rank with confidence.", "The gap depends on the order: in r²SCAN+U and on the same k-points, another state, with opposed spins and no net moment, has a gap that is 0.12 eV wider.", "The electrons with a U may settle in several states, and this is the lowest that a search found in this cell."]}, "run_times": {"this_property": ["r²SCAN+U single point with electric field gradients (18 atoms, 75 k-points, spin-polarised): 31 s on 16 vCPUs (Intel Xeon).", "r²SCAN+U single point (18 atoms, 75 k-points, spin-polarised): 35 s on 16 vCPUs (Intel Xeon).", "Together these used 18 vCPU-minutes."]}}